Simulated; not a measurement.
{"formula": "Rb2ScGaI6", "space_group": "R-3", "property": "orbital make-up of the electronic states", "method": {"name": "r²SCAN+rVV10, with Löwdin's projections of the states", "program": "our DFT code", "known_error": "In our tests on 61 crystals, our DFT code and VASP agreed within 0.05 eV on a centre and 1 point on a share nine times in ten, but another choice of orbitals often changes a share by 10 to 60% of itself, and typically moves a centre by 0.1 eV, or by 0.3 for an early metal's d and 0.7 for a metal's p."}, "notes": ["Our DFT code projects the states on free atoms' orbitals, made orthogonal by Löwdin's method, and our own script averages over energy, so counts and shares are approximate.", "A shell's centre is the mean energy of the middle 80% of its filled states, over all its element's atoms, and its marks are the means around their 10% and 90% points. Its count includes its share of the bonds, so a formally empty shell has one too.", "Energies are from the valence-band top, and states are counted down to −17 eV. A shell may have gaps between its marks, so its centre is a mean and needn't be a level. Weight in a distant band can pull a mark far out, and the centre too.", "The shares of the highest filled and the lowest empty state are means over any states that are degenerate with them. Those within 0.3 eV can differ, since a flatter band nearby can outweigh that state.", "The rest of the states lies in shells that aren't named, such as most elements' outer s, or in no orbital, as between the atoms. Most metals' empty p shells aren't projected on, so their neighbours' counts and shares take in part of that weight.", "The d shell of Sc is wide enough to take in part of the neighbours' states, so its weight in the filled states can be too high.", "These states are calculated without spin–orbit coupling, which would split I 5p and Rb 4p.", "The remaining notes are on the crystal's structure and ground state.", "The gap of a halide in r²SCAN+rVV10 is typically 25 to 35% too narrow, by our tests."], "structure": {"cell": {"a": 8.538, "c": 19.6}, "sites": [["Rb", "6c", 0, 0, 0.251], ["Sc", "3a", 0, 0, 0], ["Ga", "3b", 0, 0, 0.5], ["I", "18f", 0.0235, 0.4384, 0.7503]], "relaxed_in": "r²SCAN+rVV10", "starting_structure": "a calculated one from the Open Quantum Materials Database"}, "values": {"filled_shells": {"Rb 4p": {"electrons_per_atom": 6.0, "centre_eV": -10.58, "lower_mark_eV": -10.6, "upper_mark_eV": -10.5}, "Sc 3d": {"electrons_per_atom": 1.6, "centre_eV": null, "lower_mark_eV": null, "upper_mark_eV": -0.9}, "Ga 4s": {"electrons_per_atom": 1.9, "centre_eV": -3.29, "lower_mark_eV": -5.5, "upper_mark_eV": -0.1}, "Ga 4p": {"electrons_per_atom": 1.2, "centre_eV": null, "lower_mark_eV": null, "upper_mark_eV": -1.5}, "I 5p": {"electrons_per_atom": 5.4, "centre_eV": -1.81, "lower_mark_eV": -3.1, "upper_mark_eV": -0.8}}, "shares_within_0.3_eV_of_the_valence_band_top_percent": {"I 5p": 62, "Ga 4s": 29, "Sc 3d": 6, "the rest": 4}, "shares_within_0.3_eV_of_the_conduction_band_bottom_percent": {"Sc 3d": 85, "I 5p": 8, "Ga 4p": 3, "the rest": 4}, "shares_of_the_highest_filled_state_percent": {"I 5p": 61, "Ga 4s": 36, "the rest": 3}, "shares_of_the_lowest_empty_state_percent": {"Sc 3d": 80, "Ga 4p": 11, "I 5p": 3, "the rest": 5}}, "ground_state": {"method": "r²SCAN+rVV10", "program": "our DFT code", "energy_above_hull_meV_per_atom": 57, "magnetic_order": "none"}, "notes_on_the_results": {"notes": ["Part of Sc 3d lies far down, among the s bands, which pull its lower mark down to −7.0 eV, and can pull its centre too, which comes out at −2.26 eV, so neither is given as a value.", "Part of Ga 4p lies far down, among the s bands, which pull its lower mark down to −12.0 eV, and can pull its centre too, which comes out at −4.40 eV, so neither is given as a value.", "The highest energy at which Rb 4p holds most of the states is −10.50 eV, and the next band begins 5.10 eV above that."]}, "run_times": {"this_property": ["Our DFT code, r²SCAN+rVV10 single point with density of states (10 atoms, 4×4×4 k-mesh, 8×8×8 k-mesh for the density of states): 34 s on 16 vCPUs (Intel Xeon)."]}}